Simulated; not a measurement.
{"formula": "Mn2(AsO4)(OH)", "space_group": "Pnnm", "property": "magnetic ordering temperature, exchange couplings and magnons", "method": {"name": "r²SCAN+U (U = 1.7 eV on Mn) fit to collinear orders' energies, with a classical Monte Carlo", "program": "The DFT code and UppASD 6.0.2", "known_error": "On oxides and fluorides with a U it was mostly too low, and came within a quarter of the measured ordering temperature for 7 of 9 in our first test but only 1 of 11 in a second, where it gave 0.1 to 2 times the measured one, and it was far too high for a ferromagnetic iodide."}, "notes": ["These values belong to the calculated collinear order, which may well not be the real one, and another order would have others.", "The couplings are from the energies of collinear orders, with the relaxed crystal held. 24 runs were made, in cells of up to 72 atoms. The k-meshes have 16 to 24 points.", "The Curie–Weiss temperature is much rougher than an ordering temperature, and can have the wrong sign where couplings compete.", "A coupling's neighbours are the number of such pairs that an atom of its first site has, on average.", "With the same couplings, quantum spins S would have mean-field and Curie–Weiss temperatures (S + 1)/S times as large as these classical ones.", "With a U the couplings and magnons may still be too strong. Classical spins order too low, which can hide that in the temperature.", "An element's sites are numbered as they come in the structure.", "The remaining notes are on the crystal's structure and ground state.", "In our tests on oxides of divalent Mn or Ni, the gap in r²SCAN with a U was mostly too narrow, by up to 1.8 eV.", "r²SCAN+U can choose the wrong magnetic order, or give one to a crystal that really has none."], "caution": "Some of these results are doubtful; see the notes after them.", "values": {"neel_temperature_K": null, "mean_field_temperature_K": null, "curie_weiss_temperature_K": -86, "model_keeps_the_order": null, "magnon_bandwidth_meV": null, "mean_spins_with_what_they_induce_μB": {"Mn1": 5.0, "Mn2": 5.0}, "chief_couplings": [{"pair": "Mn1–Mn1", "distance_Å": 3.14, "neighbours": 1, "spins": "parallel", "J_meV": -2.51}, {"pair": "Mn1–Mn1", "distance_Å": 3.19, "neighbours": 1, "spins": "opposed", "J_meV": -3.3}, {"pair": "Mn1–Mn1", "distance_Å": 6.33, "neighbours": 2, "spins": "opposed", "J_meV": -0.8}, {"pair": "Mn1–Mn2", "distance_Å": 3.64, "neighbours": 2, "spins": "half opposed", "J_meV": -2.86}, {"pair": "Mn1–Mn2", "distance_Å": 3.77, "neighbours": 2, "spins": "opposed", "J_meV": -5.09}, {"pair": "Mn2–Mn2", "distance_Å": 5.7, "neighbours": 4, "spins": "half opposed", "J_meV": -0.85}, {"pair": "Mn2–Mn2", "distance_Å": 5.7, "neighbours": 4, "spins": "half opposed", "J_meV": -0.47}]}, "structure": {"cell": {"a": 8.536, "b": 8.728, "c": 6.33}, "sites": [["Mn", "4e", 0, 0, 0.2481], ["Mn", "4g", 0.1422, 0.3672, 0], ["H", "4g", 0.2168, 0.0827, 0], ["As", "4g", 0.2452, 0.7451, 0], ["O", "4g", 0.1043, 0.609, 0], ["O", "4g", 0.1136, 0.128, 0], ["O", "4g", 0.4172, 0.6471, 0], ["O", "8h", 0.2249, 0.8592, 0.2154]], "relaxed_in": "r²SCAN+U (U = 1.7 eV on Mn)", "starting_structure": "a measured one from the Crystallography Open Database"}, "ground_state": {"method": "r²SCAN+U", "program": "dft", "energy_above_hull_meV_per_atom": 0, "magnetic_order": "antiferromagnetic"}, "notes_on_the_results": {"notes": ["They are fitted to E = −Σ J e·e over pairs of unit vectors, so a positive J favours parallel spins. There are 16 couplings, out to 6.9 Å, which take in those of longer bonds. Of the couplings, 9 are too small to tell from none, and taken as none. The fit misses the energies by 0.40 meV per spin, where those energies span 17 meV per spin. With only 7 of the couplings it misses by 0.47, so the others may be standing in for something else, and the results are rough.", "All of one atom's couplings add up to: Mn1 +12.6, Mn2 +10.2 meV. In such a sum each counts as positive where it favours this order. In the model, parallel spins lie 17 meV per spin above this order, with the structure held.", "Cooled in UppASD, the model ends in a spiral or canted state, 0.66 meV per spin below this order. That gain is 10.4% of the cooled state's energy. In that state the Mn1–Mn2 pairs at 3.64 Å that are parallel in this order have a mean cosine of −0.44, and the Mn1–Mn2 pairs at 3.64 Å that are opposed in this order have a mean cosine of −0.44. The gain is under twice what the fit misses its own energies by, so it doesn't show which state is really lower.", "In a classical Monte Carlo (UppASD) the cooled state orders at 15 K, against 49 K in mean field. Since that state isn't the collinear order that was calculated, neither of its temperatures is given as a value.", "The remaining notes are on the crystal's structure and ground state.", "In rougher runs, whose k-points may differ, another magnetic order lies only 3.0 meV per Mn above the one that is given, and has a gap in r²SCAN+U that is about 0.3 eV narrower."]}, "run_times": {"this_property": ["r²SCAN+U single point, 24 runs (spin-polarised): from 13 s (36 atoms, 24 k-points) to 37 s (72 atoms, 16 k-points) on 16 vCPUs (AMD EPYC), summing to 9.9 min.", "UppASD, classical Heisenberg Monte Carlo temperature scan with the model's ground state (16 spins and 80 couplings per cell, supercells of some thousands of spins): 59 s on 16 vCPUs (Intel Xeon).", "Together these used 2.9 vCPU-hours."]}}